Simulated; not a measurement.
{"formula": "CsRb2AlSb2", "space_group": "Ibam", "property": "effective masses", "method": {"name": "r²SCAN+rVV10 without spin–orbit coupling or phonons, as the bare bands' conductivity masses, averaged over each edge's carriers at 300 K", "program": "The DFT code and BoltzTraP2 26.3.1", "known_error": "In our tests against HSE06 with spin–orbit coupling, r²SCAN's mean masses were 8% off for the electrons of 12 semiconductors and 13% off for the holes of nine, which were mostly too light."}, "notes": ["A carrier's mass is the harmonic mean over directions.", "The distance to the next band is the least at one k-point, among the states within 0.1 eV of the edge.", "The remaining notes are on the crystal's structure and ground state.", "Without spin–orbit coupling, a narrow gap in r²SCAN+rVV10 of a compound of Sb, Te, Hg or Tl can be too wide as well as too narrow."], "values": {"electron_mass_mₑ": 0.22, "electron_masses_by_direction_mₑ": {"along a": 0.19, "along c": 0.24, "along b": 0.24}, "electron_density_of_states_mass_mₑ": 0.21, "effective_density_of_conduction_states_at_300_K_per_cm3": 2.4e+18, "conduction_bottom_at": "Γ", "distance_to_the_next_conduction_band_eV": 0.84, "hole_mass_mₑ": 0.86, "hole_masses_by_direction_mₑ": {"along a": 0.55, "along c": 0.65, "along b": 7.9}, "hole_density_of_states_mass_mₑ": 1.3, "effective_density_of_valence_states_at_300_K_per_cm3": 3.6e+19, "valence_top_at": "Γ", "distance_to_the_next_valence_band_eV": 0.15}, "structure": {"cell": {"a": 9.149, "b": 15.042, "c": 7.304}, "sites": [["Cs", "4a", 0, 0, 0.25], ["Rb", "8j", 0.1947, 0.3245, 0], ["Al", "4b", 0.5, 0, 0.25], ["Sb", "8j", 0.1691, 0.5914, 0]], "relaxed_in": "r²SCAN+rVV10", "starting_structure": "a calculated one from the Open Quantum Materials Database"}, "ground_state": {"method": "r²SCAN+rVV10", "program": "dft", "energy_above_hull_meV_per_atom": 23, "magnetic_order": "none"}, "run_times": {"this_property": ["r²SCAN+rVV10 single point with band energies, 6 runs (12 atoms, 48 k-points): from 13 s (bands at 26 k-points) to 49 s (bands at 320 k-points) on 16 vCPUs (Intel Xeon), summing to 2.8 min.", "BoltzTraP2, band interpolation and Boltzmann transport (12 atoms, 5 bands, 492 irreducible k-points): 13 s on 4 vCPUs (AMD EPYC).", "Together these used 45 vCPU-minutes."]}}